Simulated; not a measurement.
{"formula": "MnSiO3", "space_group": "P2_1/c", "property": "refractive index and optical absorption", "method": {"name": "r²SCAN+U by independent particles, moved to HSE06's gap, without excitons, local fields, phonons or spin–orbit coupling", "program": "dft", "known_error": "We have no test on magnets, and in our tests on 54 other crystals with direct gaps over 1.2 eV, it missed the refractive index measured below the gap by 3% on average."}, "notes": ["In a magnet one shift for all transitions is crude, and those within an ion's own shell, which colour many such crystals, are missing.", "The onsets share the error of HSE06's gap. We have no test on such salts of divalent manganese, and in our tests on ten ionic halides without moments, to which it gave 4 to 6 eV, HSE06 was 1.1 to 2.6 eV narrower than the measured band gap.", "The remaining notes are on the crystal's structure and ground state.", "The measured crystal that matches it was made under high pressure, and may be only metastable at normal pressure.", "In our tests on oxides of divalent Mn or Ni, the gap in r²SCAN with a U was mostly too narrow, by up to 1.8 eV.", "r²SCAN+U can choose the wrong magnetic order, or give one to a crystal that really has none."], "values": {"refractive_index_at_long_wavelengths": 1.72, "electronic_permittivity": 2.95, "refractive_index_at_589_nm": 1.74, "refractive_index_at_589_nm_by_polarisation": {"at 50° from c": 1.72, "along b": 1.74, "at 37° from a": 1.75}, "birefringence_at_long_wavelengths": 0.029, "birefringence_at_589_nm": 0.03, "abbe_number": 56, "onset_of_direct_absorption_at_1_per_μm_eV": 5.28, "onset_above_band_gap_eV": 1.02, "onset_of_direct_absorption_at_10_per_μm_eV": 7.05, "direct_absorption_at_589_nm_per_μm": 0, "efficiency_of_an_ideal_solar_cell_0.5_μm_thick_by_direct_absorption_percent": 0.0}, "measured": ["Measured on MnSiO3 (rhodonite, P-1): refractive index 1.733 (at 589 nm).", "Measured on MnSiO3 (rhodonite, P-1): refractive index 1.72 (single crystal, at 589 nm, mean of the principal indices).", "Measured on MnSiO3 (rhodonite, P-1): size of the birefringence 0.011 (single crystal, at 589 nm).", "Measured on MnSiO3 (rhodonite, P-1): size of the birefringence 0.014 (natural gem mineral).", "Measured on MnSiO3 (rhodonite, P-1): size of the birefringence 0.01."], "structure": {"cell": {"a": 9.616, "b": 9.234, "c": 5.318, "beta": 102.89}, "sites": [["Mn", "4e", 0.2481, 0.0122, 0.4797], ["Mn", "4e", 0.249, 0.649, 0.4836], ["Si", "4e", 0.0505, 0.1653, 0.8004], ["Si", "4e", 0.4552, 0.1628, 0.2414], ["O", "4e", 0.1013, 0.213, 0.1081], ["O", "4e", 0.1225, 0.6593, 0.77], ["O", "4e", 0.1297, 0.0182, 0.7548], ["O", "4e", 0.3722, 0.6615, 0.1945], ["O", "4e", 0.3801, 0.0071, 0.2187], ["O", "4e", 0.3968, 0.2404, 0.4792]], "relaxed_in": "r²SCAN+U (U = 1.7 eV on Mn)", "starting_structure": "a measured one from the Crystallography Open Database"}, "ground_state": {"method": "r²SCAN+U", "program": "dft", "energy_above_hull_meV_per_atom": 0, "magnetic_order": "antiferromagnetic"}, "notes_on_the_results": {"notes": ["Every transition is moved up by 1.01 eV, which makes the least direct gap 4.31 eV, as in HSE06. The band gap in HSE06 is 4.26 eV, and without phonons nothing is absorbed between the two.", "The transition across r²SCAN+U's least direct gap, at Γ, is forbidden or nearly so: its Kane energy 2|p|²/m is under 0.01 eV. The first transition at that point whose mean Kane energy is 1 eV or more lies 2.09 eV higher.", "Direct absorption that is under 1 per μm, but can still matter in a thick piece, begins at the least direct gap of 4.31 eV.", "Some polarisation reaches 1 per μm at 5.20 eV, and at 5.44 eV all of them do, a spread of 0.24 eV. The first polarisation lies at 40° from c and the last at 33° from a, 84° apart.", "Up to 11 eV, the mean ε₂, smoothed, has a peak of 2.7 at 9.7 eV."]}, "run_times": {"this_property": ["HSE06 single point with band energies (40 atoms, 12 k-points, bands at 7 k-points, spin-polarised): 2.2 min on 16 vCPUs (AMD EPYC).", "r²SCAN+U single point with independent-particle optics, 2 runs (40 atoms, 84 k-points, spin-polarised): 2.0 min (1 k-point for the optics, 99 empty bands) and 30 min (146 empty bands) on 16 vCPUs (AMD EPYC).", "Together these used 9.2 vCPU-hours."]}}